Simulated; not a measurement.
{"material": "amorphous Al₀.₈Hf₀.₂O₀.₉₇N₀.₄₂ on GaN", "family": "amorphous insulators on GaN and silicon carbide", "design": {"channel": "GaN", "host": "Al", "guest": "Hf", "share": 0.2, "nitrogen": 0.3}, "what": "one periodic stack of amorphous Al₀.₈Hf₀.₂O₀.₉₇N₀.₄₂ and GaN(0001), with two interfaces", "formula": "Al43Ga120Hf11H18N145O58", "method": "Quenched from the melt with the learned potential PET-MAD, and partly relaxed in r²SCAN with the channel's inner planes held. The barriers use this stack's line-up, HSE06 edges for the channel, and dielectric-dependent PBE0 edges for the vibrating glass. The channel is two mirrored halves, whose backs are capped with hydrogen and face each other across a gap.", "check_against_measurements": {"summary": "Barriers for holes were compared with 18 photoemission values from three groups, mostly of simple oxides on GaN. A change of insulator within one group's values was 0.63 eV off, against 1.03 eV for predicting no change, but among the metal oxides alone it was hardly better than predicting no change. Barriers for electrons failed the same check (1.6 eV off, no better than no change), and oxynitrides, the interface's own dipole and the other properties are unchecked.", "properties": {"barrier for holes": {"bar": "missed, with an error in a change of 0.63 eV, where 0.5 was allowed and predicting no change gives 1.03", "least_change_taken_as_resolved": "0.65 eV"}}, "failed": {"barrier for electrons": "an error in a change of 1.63 eV, against a bar of 0.50 and 1.60 for predicting no change"}}, "known_limit": "Against 12 measured cases on GaN and SiC, ten of this method's conduction edges were within about 0.8 eV, as often high as low. MgO's was about 3 eV too low, and that of an oxide of Al and Ti 1.5 eV too high. So a change in the barrier for electrons between insulators was no better than predicting none.", "caveats": ["By our own rule, a cell is partly crystallised if its cations' strongest Bragg peak is over half a perfect crystal's. Glassy ones have 0.15 to 0.4 of it, and some lie between.", "The hybrid's gaps of these glasses can miss those of real films by about 2 eV either way. Silica's is 9.9 eV against a measured 8.9 (Afanas'ev and Stesmans, 2000), and MgO's barriers on GaN are 2.3 eV for holes and 0.1 for electrons, against a measured 1.2 and 2.8 (Supardan and colleagues, 2019)."], "against_photoemission": "This very pair wasn't compared. In the check's Al₂O₃ on GaN, the insulator's conduction edge over the channel's valence edge is 0.13 eV above the median of 3 series of measurements (whose values span 0.8 eV), and the barrier for holes is within 0.1 eV of the median of 2 series of measurements (whose values span 0.8 eV). Nitrogen moves the valence edge, and this design may miss by another amount.", "quench_ps": 13.8, "partly_crystallised": false, "strongest_bragg_peak_of_the_cations": 0.448, "barriers_ev": {"electrons": 1.917, "holes": 0.058}, "r2scan_gap_at_one_k_point_ev": 1.268, "largest_force_left_ev_angstrom": 0.118, "structure_from_learned_potential": {"lattice_angstrom": [[9.567, 5.524, 0.0], [-9.567, 5.524, 0.0], [0.0, 0.0, 45.02]], "sites_fractional": [["Ga", 0.0022, 0.5009, 0.625], ["Ga", 0.1695, 0.8318, 0.6257], ["Ga", 0.0056, 0.0036, 0.6213], ["Ga", 0.1713, 0.3313, 0.6247], ["Ga", 0.3393, 0.6706, 0.6228], ["Ga", 0.3339, 0.1624, 0.6231], ["Ga", 0.5014, 0.5027, 0.6251], ["Ga", 0.6699, 0.8325, 0.6223], ["Ga", 0.503, 0.9974, 0.6201], ["Ga", 0.6715, 0.3277, 0.6222], ["Ga", 0.8396, 0.6729, 0.6246], ["Ga", 0.8373, 0.1644, 0.6243], ["N", 0.168, 0.6647, 0.6098], ["N", 0.3346, 0.9967, 0.6085], ["N", 0.1713, 0.1689, 0.6083], ["N", 0.3348, 0.5001, 0.61], ["N", 0.504, 0.832, 0.6075], ["N", 0.5036, 0.334, 0.6113], ["N", 0.6692, 0.6641, 0.6094], ["N", 0.8371, 0.9997, 0.6086], ["N", 0.6718, 0.1639, 0.608], ["N", 0.8365, 0.5017, 0.61], ["N", 0.0054, 0.8358, 0.6091], ["N", 0.0041, 0.3344, 0.6113], ["Ga", 0.1666, 0.6667, 0.5661], ["Ga", 0.3325, 0.999, 0.5654], ["Ga", 0.1673, 0.1673, 0.5652], ["Ga", 0.3335, 0.4999, 0.5661], ["Ga", 0.5004, 0.8327, 0.5647], ["Ga", 0.5004, 0.3338, 0.5663], ["Ga", 0.667, 0.6659, 0.5659], ["Ga", 0.8336, 0.0001, 0.5653], ["Ga", 0.6677, 0.1663, 0.5649], ["Ga", 0.8344, 0.501, 0.566], ["Ga", 0.0009, 0.8333, 0.5657], ["Ga", 0.0008, 0.3338, 0.5665], ["N", 0.0, 0.5, 0.5513], ["N", 0.1667, 0.8333, 0.5513], ["N", 0.0, 0.0, 0.5513], ["N", 0.1667, 0.3333, 0.5513], ["N", 0.3333, 0.6667, 0.5513], ["N", 0.3333, 0.1667, 0.5513], ["N", 0.5, 0.5, 0.5513], ["N", 0.6667, 0.8333, 0.5513], ["N", 0.5, 0.0, 0.5513], ["N", 0.6667, 0.3333, 0.5513], ["N", 0.8333, 0.6667, 0.5513], ["N", 0.8333, 0.1667, 0.5513], ["Ga", 0.0, 0.5, 0.5079], ["Ga", 0.1667, 0.8333, 0.5079], ["Ga", 0.0, 0.0, 0.5079], ["Ga", 0.1667, 0.3333, 0.5079], ["Ga", 0.3333, 0.6667, 0.5079], ["Ga", 0.3333, 0.1667, 0.5079], ["Ga", 0.5, 0.5, 0.5079], ["Ga", 0.6667, 0.8333, 0.5079], ["Ga", 0.5, 0.0, 0.5079], ["Ga", 0.6667, 0.3333, 0.5079], ["Ga", 0.8333, 0.6667, 0.5079], ["Ga", 0.8333, 0.1667, 0.5079], ["N", 0.1667, 0.6667, 0.4936], ["N", 0.3333, 1.0, 0.4936], ["N", 0.1667, 0.1667, 0.4936], ["N", 0.3333, 0.5, 0.4936], ["N", 0.5, 0.8333, 0.4936], ["N", 0.5, 0.3333, 0.4936], ["N", 0.6667, 0.6667, 0.4936], ["N", 0.8333, 1.0, 0.4936], ["N", 0.6667, 0.1667, 0.4936], ["N", 0.8333, 0.5, 0.4936], ["N", 0.0, 0.8333, 0.4936], ["N", 1.0, 0.3333, 0.4936], ["Ga", 0.1667, 0.6667, 0.4502], ["Ga", 0.3333, 1.0, 0.4502], ["Ga", 0.1667, 0.1667, 0.4502], ["Ga", 0.3333, 0.5, 0.4502], ["Ga", 0.5, 0.8333, 0.4502], ["Ga", 0.5, 0.3333, 0.4502], ["Ga", 0.6667, 0.6667, 0.4502], ["Ga", 0.8333, 1.0, 0.4502], ["Ga", 0.6667, 0.1667, 0.4502], ["Ga", 0.8333, 0.5, 0.4502], ["Ga", 0.0, 0.8333, 0.4502], ["Ga", 1.0, 0.3333, 0.4502], ["N", 0.0, 0.5, 0.4359], ["N", 0.1667, 0.8333, 0.4359], ["N", 0.0, 0.0, 0.4359], ["N", 0.1667, 0.3333, 0.4359], ["N", 0.3333, 0.6667, 0.4359], ["N", 0.3333, 0.1667, 0.4359], ["N", 0.5, 0.5, 0.4359], ["N", 0.6667, 0.8333, 0.4359], ["N", 0.5, 0.0, 0.4359], ["N", 0.6667, 0.3333, 0.4359], ["N", 0.8333, 0.6667, 0.4359], ["N", 0.8333, 0.1667, 0.4359], ["Ga", 0.0, 0.5, 0.3925], ["Ga", 0.1667, 0.8333, 0.3925], ["Ga", 0.0, 0.0, 0.3925], ["Ga", 0.1667, 0.3333, 0.3925], ["Ga", 0.3333, 0.6667, 0.3925], ["Ga", 0.3333, 0.1667, 0.3925], ["Ga", 0.5, 0.5, 0.3925], ["Ga", 0.6667, 0.8333, 0.3925], ["Ga", 0.5, 0.0, 0.3925], ["Ga", 0.6667, 0.3333, 0.3925], ["Ga", 0.8333, 0.6667, 0.3925], ["Ga", 0.8333, 0.1667, 0.3925], ["N", 0.1667, 0.6667, 0.3783], ["N", 0.3333, 1.0, 0.3783], ["N", 0.1667, 0.1667, 0.3783], ["N", 0.3333, 0.5, 0.3783], ["N", 0.5, 0.8333, 0.3783], ["N", 0.5, 0.3333, 0.3783], ["N", 0.6667, 0.6667, 0.3783], ["N", 0.8333, 1.0, 0.3783], ["N", 0.6667, 0.1667, 0.3783], ["N", 0.8333, 0.5, 0.3783], ["N", 0.0, 0.8333, 0.3783], ["N", 1.0, 0.3333, 0.3783], ["H", 0.3333, 1.0, 0.3556], ["H", 0.1667, 0.1667, 0.3556], ["H", 0.3333, 0.5, 0.3556], ["H", 0.5, 0.8333, 0.3556], ["H", 0.6667, 0.6667, 0.3556], ["H", 0.6667, 0.1667, 0.3556], ["H", 0.8333, 0.5, 0.3556], ["H", 0.0, 0.8333, 0.3556], ["H", 1.0, 0.3333, 0.3556], ["Ga", 0.9997, 0.5018, 0.0011], ["Ga", 0.1743, 0.8377, 0.9971], ["Ga", 0.0006, 0.0023, 0.0025], ["Ga", 0.1728, 0.3381, 0.0022], ["Ga", 0.3425, 0.6748, 0.0009], ["Ga", 0.3338, 0.169, 0.9957], ["Ga", 0.5069, 0.5041, 0.9995], ["Ga", 0.6719, 0.8388, 0.9994], ["Ga", 0.5018, 0.0018, 0.0021], ["Ga", 0.6702, 0.3381, 0.001], ["Ga", 0.8363, 0.6662, 0.0006], ["Ga", 0.8357, 0.1706, 0.002], ["N", 0.1702, 0.6693, 0.0129], ["N", 0.3349, 0.0053, 0.0131], ["N", 0.1719, 0.1702, 0.0142], ["N", 0.3392, 0.5053, 0.0141], ["N", 0.5061, 0.8381, 0.0154], ["N", 0.4995, 0.3329, 0.0132], ["N", 0.6716, 0.6711, 0.0144], ["N", 0.8347, 0.0042, 0.0155], ["N", 0.669, 0.1707, 0.0148], ["N", 0.8352, 0.5015, 0.0155], ["N", 0.0054, 0.8346, 0.0127], ["N", 0.0044, 0.3367, 0.0143], ["Ga", 0.1674, 0.6677, 0.0572], ["Ga", 0.3329, 0.0011, 0.057], ["Ga", 0.1686, 0.1672, 0.0577], ["Ga", 0.3348, 0.5012, 0.0579], ["Ga", 0.5013, 0.8339, 0.0583], ["Ga", 0.499, 0.3325, 0.0571], ["Ga", 0.6672, 0.6673, 0.0576], ["Ga", 0.8328, 0.9999, 0.0584], ["Ga", 0.6669, 0.1673, 0.0582], ["Ga", 0.8332, 0.5, 0.0584], ["Ga", 0.0012, 0.833, 0.0572], ["Ga", 0.0006, 0.3337, 0.0582], ["N", 0.0, 0.5, 0.0719], ["N", 0.1667, 0.8333, 0.0719], ["N", 0.0, 0.0, 0.0719], ["N", 0.1667, 0.3333, 0.0719], ["N", 0.3333, 0.6667, 0.0719], ["N", 0.3333, 0.1667, 0.0719], ["N", 0.5, 0.5, 0.0719], ["N", 0.6667, 0.8333, 0.0719], ["N", 0.5, 0.0, 0.0719], ["N", 0.6667, 0.3333, 0.0719], ["N", 0.8333, 0.6667, 0.0719], ["N", 0.8333, 0.1667, 0.0719], ["Ga", 0.0, 0.5, 0.1154], ["Ga", 0.1667, 0.8333, 0.1154], ["Ga", 0.0, 0.0, 0.1154], ["Ga", 0.1667, 0.3333, 0.1154], ["Ga", 0.3333, 0.6667, 0.1154], ["Ga", 0.3333, 0.1667, 0.1154], ["Ga", 0.5, 0.5, 0.1154], ["Ga", 0.6667, 0.8333, 0.1154], ["Ga", 0.5, 0.0, 0.1154], ["Ga", 0.6667, 0.3333, 0.1154], ["Ga", 0.8333, 0.6667, 0.1154], ["Ga", 0.8333, 0.1667, 0.1154], ["N", 0.1667, 0.6667, 0.1296], ["N", 0.3333, 1.0, 0.1296], ["N", 0.1667, 0.1667, 0.1296], ["N", 0.3333, 0.5, 0.1296], ["N", 0.5, 0.8333, 0.1296], ["N", 0.5, 0.3333, 0.1296], ["N", 0.6667, 0.6667, 0.1296], ["N", 0.8333, 1.0, 0.1296], ["N", 0.6667, 0.1667, 0.1296], ["N", 0.8333, 0.5, 0.1296], ["N", 0.0, 0.8333, 0.1296], ["N", 1.0, 0.3333, 0.1296], ["Ga", 0.1667, 0.6667, 0.1731], ["Ga", 0.3333, 1.0, 0.1731], ["Ga", 0.1667, 0.1667, 0.1731], ["Ga", 0.3333, 0.5, 0.1731], ["Ga", 0.5, 0.8333, 0.1731], ["Ga", 0.5, 0.3333, 0.1731], ["Ga", 0.6667, 0.6667, 0.1731], ["Ga", 0.8333, 1.0, 0.1731], ["Ga", 0.6667, 0.1667, 0.1731], ["Ga", 0.8333, 0.5, 0.1731], ["Ga", 0.0, 0.8333, 0.1731], ["Ga", 1.0, 0.3333, 0.1731], ["N", 0.0, 0.5, 0.1873], ["N", 0.1667, 0.8333, 0.1873], ["N", 0.0, 0.0, 0.1873], ["N", 0.1667, 0.3333, 0.1873], ["N", 0.3333, 0.6667, 0.1873], ["N", 0.3333, 0.1667, 0.1873], ["N", 0.5, 0.5, 0.1873], ["N", 0.6667, 0.8333, 0.1873], ["N", 0.5, 0.0, 0.1873], ["N", 0.6667, 0.3333, 0.1873], ["N", 0.8333, 0.6667, 0.1873], ["N", 0.8333, 0.1667, 0.1873], ["Ga", 0.0, 0.5, 0.2308], ["Ga", 0.1667, 0.8333, 0.2308], ["Ga", 0.0, 0.0, 0.2308], ["Ga", 0.1667, 0.3333, 0.2308], ["Ga", 0.3333, 0.6667, 0.2308], ["Ga", 0.3333, 0.1667, 0.2308], ["Ga", 0.5, 0.5, 0.2308], ["Ga", 0.6667, 0.8333, 0.2308], ["Ga", 0.5, 0.0, 0.2308], ["Ga", 0.6667, 0.3333, 0.2308], ["Ga", 0.8333, 0.6667, 0.2308], ["Ga", 0.8333, 0.1667, 0.2308], ["N", 0.1667, 0.6667, 0.245], ["N", 0.3333, 1.0, 0.245], ["N", 0.1667, 0.1667, 0.245], ["N", 0.3333, 0.5, 0.245], ["N", 0.5, 0.8333, 0.245], ["N", 0.5, 0.3333, 0.245], ["N", 0.6667, 0.6667, 0.245], ["N", 0.8333, 1.0, 0.245], ["N", 0.6667, 0.1667, 0.245], ["N", 0.8333, 0.5, 0.245], ["N", 0.0, 0.8333, 0.245], ["N", 1.0, 0.3333, 0.245], ["H", 0.3333, 1.0, 0.2676], ["H", 0.1667, 0.1667, 0.2676], ["H", 0.3333, 0.5, 0.2676], ["H", 0.5, 0.8333, 0.2676], ["H", 0.6667, 0.6667, 0.2676], ["H", 0.6667, 0.1667, 0.2676], ["H", 0.8333, 0.5, 0.2676], ["H", 0.0, 0.8333, 0.2676], ["H", 1.0, 0.3333, 0.2676], ["O", 0.868, 0.8323, 0.9132], ["Hf", 0.7013, 0.6952, 0.9353], ["O", 0.1645, 0.9974, 0.7072], ["Al", 0.1685, 0.038, 0.8602], ["Al", 0.6704, 0.1529, 0.6831], ["O", 0.5178, 0.0048, 0.9607], ["O", 0.5543, 0.0298, 0.7574], ["O", 0.6676, 0.4655, 0.6983], ["N", 0.6875, 0.8552, 0.9573], ["N", 0.4487, 0.1562, 0.8023], ["Hf", 0.3599, 0.5236, 0.9349], ["Al", 0.939, 0.4086, 0.7417], ["O", 0.5372, 0.731, 0.7103], ["O", 0.3102, 0.1282, 0.6632], ["Al", 0.1573, 0.9841, 0.7465], ["Al", 0.7135, 0.0659, 0.7396], ["Al", 0.9909, 0.1659, 0.8766], ["N", 0.9813, 0.4288, 0.8325], ["Al", 0.1892, 0.162, 0.6875], ["N", 0.2016, 0.7119, 0.8509], ["O", 0.6929, 0.537, 0.8034], ["O", 0.1818, 0.5371, 0.9223], ["O", 0.3026, 0.2139, 0.8583], ["O", 0.8304, 0.1427, 0.6653], ["Al", 0.069, 0.7493, 0.8358], ["Al", 0.1403, 0.168, 0.9433], ["Al", 0.3183, 0.3835, 0.8663], ["N", 0.1489, 0.9432, 0.8249], ["O", 0.1795, 0.343, 0.9589], ["O", 0.3928, 0.7341, 0.7556], ["Al", 0.049, 0.7087, 0.7624], ["Al", 0.7149, 0.8905, 0.797], ["Hf", 0.1824, 0.6632, 0.6903], ["O", 0.9957, 0.522, 0.6686], ["Al", 0.3298, 0.4456, 0.6888], ["Al", 0.8675, 0.3692, 0.8666], ["O", 0.2132, 0.8424, 0.9566], ["Al", 0.657, 0.1614, 0.9431], ["O", 0.2629, 0.5278, 0.712], ["O", 0.1651, 0.9559, 0.8959], ["O", 0.5305, 0.861, 0.8651], ["Al", 0.3983, 0.7348, 0.7971], ["Hf", 0.4948, 0.2384, 0.8445], ["O", 0.5105, 0.9987, 0.6616], ["Al", 0.3571, 0.8491, 0.8672], ["O", 0.8615, 0.4892, 0.7622], ["O", 0.6663, 0.0036, 0.7032], ["Al", 0.5151, 0.311, 0.7116], ["N", 0.8521, 0.6808, 0.6674], ["O", 0.3753, 0.3893, 0.906], ["O", 0.2338, 0.5802, 0.7948], ["N", 0.3627, 0.8402, 0.9111], ["O", 0.074, 0.3712, 0.7548], ["O", 0.5349, 0.3351, 0.7505], ["O", 0.6725, 0.3281, 0.9589], ["Al", 0.2973, 0.9678, 0.8012], ["O", 0.0216, 0.6734, 0.9183], ["Hf", 0.8818, 0.2121, 0.8175], ["N", 0.5541, 0.7167, 0.7969], ["Al", 0.3483, 0.0006, 0.6825], ["Al", 0.386, 0.8908, 0.7456], ["O", 0.8082, 0.2454, 0.7269], ["Al", 0.8518, 0.8306, 0.8504], ["N", 0.9922, 0.022, 0.8563], ["Al", 0.1951, 0.7068, 0.9295], ["O", 0.8272, 0.1811, 0.9591], ["O", 0.0264, 0.1428, 0.7155], ["N", 0.8326, 0.1818, 0.8649], ["Al", 0.7104, 0.5424, 0.8663], ["O", 0.9696, 0.4811, 0.9604], ["Al", 0.8635, 0.5253, 0.9342], ["N", 0.2067, 0.1474, 0.7653], ["O", 0.4389, 0.4268, 0.789], ["N", 0.9989, 0.165, 0.9177], ["O", 0.3807, 0.6978, 0.9598], ["O", 0.9839, 0.8305, 0.7532], ["O", 0.416, 0.8997, 0.8065], ["O", 0.724, 0.3189, 0.662], ["Al", 0.5672, 0.7411, 0.75], ["O", 0.5095, 0.154, 0.7012], ["O", 0.8791, 0.3947, 0.9076], ["Hf", 0.5104, 0.3393, 0.9305], ["Al", 0.8168, 0.4976, 0.6759], ["Al", 0.3892, 0.2538, 0.7762], ["Al", 0.6153, 0.5041, 0.7674], ["Al", 0.5078, 0.5505, 0.8188], ["N", 0.369, 0.5581, 0.8475], ["N", 0.4405, 0.0467, 0.8624], ["O", 0.3535, 0.6998, 0.6639], ["N", 0.1691, 0.832, 0.6682], ["O", 0.4894, 0.5273, 0.6669], ["N", 0.3131, 0.169, 0.9514], ["Al", 0.2159, 0.5532, 0.7509], ["Al", 0.521, 0.8443, 0.6835], ["O", 0.35, 0.3095, 0.7066], ["N", 0.7145, 0.3782, 0.8529], ["N", 0.985, 0.1419, 0.7929], ["N", 0.6724, 0.6496, 0.7419], ["O", 0.8574, 0.867, 0.7043], ["Hf", 0.6261, 0.0646, 0.8782], ["Al", 0.8293, 0.8284, 0.7433], ["O", 0.6767, 0.7057, 0.8615], ["O", 0.8206, 0.6338, 0.9596], ["O", 0.9931, 0.0338, 0.9627], ["O", 0.6887, 0.0225, 0.8137], ["Al", 0.8825, 0.0386, 0.6884], ["Al", 0.9929, 0.7932, 0.8977], ["Al", 0.0255, 0.0175, 0.8114], ["O", 0.522, 0.4463, 0.8521], ["O", 0.6598, 0.8263, 0.6628], ["Al", 0.5188, 0.8545, 0.9377], ["O", 0.6996, 0.5169, 0.9092], ["N", 0.513, 0.5054, 0.9574], ["O", 0.007, 0.6676, 0.801], ["Al", 0.0753, 0.205, 0.7557], ["O", 0.7467, 0.2552, 0.7957], ["O", 0.1374, 0.3312, 0.869], ["Al", 0.515, 0.6965, 0.8699], ["Al", 0.1819, 0.5467, 0.8347], ["Hf", 0.6679, 0.6624, 0.6923], ["O", 0.8486, 0.8631, 0.8117], ["Hf", 0.8328, 0.4689, 0.8065], ["Al", 0.8421, 0.0245, 0.9401], ["Hf", 0.34, 0.0079, 0.9229], ["O", 0.1961, 0.3151, 0.6654], ["O", 0.0147, 0.0162, 0.664], ["O", 0.5195, 0.6872, 0.9111], ["N", 0.0927, 0.61, 0.7335], ["Al", 0.5759, 0.0824, 0.7957], ["Hf", 0.0095, 0.3536, 0.9315], ["N", 0.9144, 0.7081, 0.8614], ["N", 0.2366, 0.8879, 0.7634], ["Al", 0.0153, 0.8589, 0.681], ["N", 0.7387, 0.9235, 0.7564], ["O", 0.3661, 0.8657, 0.7068], ["O", 0.6769, 0.0182, 0.9188], ["N", 0.5416, 0.1759, 0.914]]}, "structure_after_r2scan": {"lattice_angstrom": [[9.567, 5.524, 0.0], [-9.567, 5.524, 0.0], [0.0, 0.0, 45.02]], "sites_fractional": [["Ga", 0.9988, 0.501, 0.6249], ["Ga", 0.1659, 0.8317, 0.6256], ["Ga", 0.0018, 0.0038, 0.6215], ["Ga", 0.1679, 0.3311, 0.6244], ["Ga", 0.3356, 0.6702, 0.6227], ["Ga", 0.3301, 0.1619, 0.6231], ["Ga", 0.4976, 0.5024, 0.6251], ["Ga", 0.6664, 0.8325, 0.6222], ["Ga", 0.5004, 0.9975, 0.6204], ["Ga", 0.6688, 0.3276, 0.6224], ["Ga", 0.8363, 0.6731, 0.6244], ["Ga", 0.8336, 0.1643, 0.6244], ["N", 0.1649, 0.6647, 0.6096], ["N", 0.3323, 0.9971, 0.6084], ["N", 0.1681, 0.1685, 0.6081], ["N", 0.3319, 0.5, 0.6096], ["N", 0.5009, 0.8319, 0.6074], ["N", 0.5008, 0.3337, 0.6114], ["N", 0.6658, 0.664, 0.6093], ["N", 0.8339, 0.9999, 0.6085], ["N", 0.6689, 0.1641, 0.608], ["N", 0.8334, 0.5015, 0.6097], ["N", 0.0023, 0.8363, 0.6089], ["N", 0.0008, 0.3344, 0.6111], ["Ga", 0.1662, 0.6667, 0.5662], ["Ga", 0.3323, 0.999, 0.5656], ["Ga", 0.1669, 0.1672, 0.5653], ["Ga", 0.3331, 0.4999, 0.5661], ["Ga", 0.5001, 0.8329, 0.5648], ["Ga", 0.5001, 0.3338, 0.5665], ["Ga", 0.6667, 0.6659, 0.566], ["Ga", 0.8333, 0.0002, 0.5655], ["Ga", 0.6674, 0.1663, 0.5651], ["Ga", 0.834, 0.501, 0.5661], ["Ga", 0.0006, 0.8335, 0.5659], ["Ga", 0.0003, 0.3338, 0.5667], ["N", 0.0, 0.5, 0.5513], ["N", 0.1667, 0.8333, 0.5513], ["N", 0.0, 0.0, 0.5513], ["N", 0.1667, 0.3333, 0.5513], ["N", 0.3333, 0.6667, 0.5513], ["N", 0.3333, 0.1667, 0.5513], ["N", 0.5, 0.5, 0.5513], ["N", 0.6667, 0.8333, 0.5513], ["N", 0.5, 0.0, 0.5513], ["N", 0.6667, 0.3333, 0.5513], ["N", 0.8333, 0.6667, 0.5513], ["N", 0.8333, 0.1667, 0.5513], ["Ga", 0.0, 0.5, 0.5079], ["Ga", 0.1667, 0.8333, 0.5079], ["Ga", 0.0, 0.0, 0.5079], ["Ga", 0.1667, 0.3333, 0.5079], ["Ga", 0.3333, 0.6667, 0.5079], ["Ga", 0.3333, 0.1667, 0.5079], ["Ga", 0.5, 0.5, 0.5079], ["Ga", 0.6667, 0.8333, 0.5079], ["Ga", 0.5, 0.0, 0.5079], ["Ga", 0.6667, 0.3333, 0.5079], ["Ga", 0.8333, 0.6667, 0.5079], ["Ga", 0.8333, 0.1667, 0.5079], ["N", 0.1667, 0.6667, 0.4936], ["N", 0.3333, 1.0, 0.4936], ["N", 0.1667, 0.1667, 0.4936], ["N", 0.3333, 0.5, 0.4936], ["N", 0.5, 0.8333, 0.4936], ["N", 0.5, 0.3333, 0.4936], ["N", 0.6667, 0.6667, 0.4936], ["N", 0.8333, 1.0, 0.4936], ["N", 0.6667, 0.1667, 0.4936], ["N", 0.8333, 0.5, 0.4936], ["N", 0.0, 0.8333, 0.4936], ["N", 1.0, 0.3333, 0.4936], ["Ga", 0.1667, 0.6667, 0.4502], ["Ga", 0.3333, 1.0, 0.4502], ["Ga", 0.1667, 0.1667, 0.4502], ["Ga", 0.3333, 0.5, 0.4502], ["Ga", 0.5, 0.8333, 0.4502], ["Ga", 0.5, 0.3333, 0.4502], ["Ga", 0.6667, 0.6667, 0.4502], ["Ga", 0.8333, 1.0, 0.4502], ["Ga", 0.6667, 0.1667, 0.4502], ["Ga", 0.8333, 0.5, 0.4502], ["Ga", 0.0, 0.8333, 0.4502], ["Ga", 1.0, 0.3333, 0.4502], ["N", 0.0, 0.5, 0.4359], ["N", 0.1667, 0.8333, 0.4359], ["N", 0.0, 0.0, 0.4359], ["N", 0.1667, 0.3333, 0.4359], ["N", 0.3333, 0.6667, 0.4359], ["N", 0.3333, 0.1667, 0.4359], ["N", 0.5, 0.5, 0.4359], ["N", 0.6667, 0.8333, 0.4359], ["N", 0.5, 0.0, 0.4359], ["N", 0.6667, 0.3333, 0.4359], ["N", 0.8333, 0.6667, 0.4359], ["N", 0.8333, 0.1667, 0.4359], ["Ga", 0.0, 0.5, 0.3925], ["Ga", 0.1667, 0.8333, 0.3925], ["Ga", 0.0, 0.0, 0.3925], ["Ga", 0.1667, 0.3333, 0.3925], ["Ga", 0.3333, 0.6667, 0.3925], ["Ga", 0.3333, 0.1667, 0.3925], ["Ga", 0.5, 0.5, 0.3925], ["Ga", 0.6667, 0.8333, 0.3925], ["Ga", 0.5, 0.0, 0.3925], ["Ga", 0.6667, 0.3333, 0.3925], ["Ga", 0.8333, 0.6667, 0.3925], ["Ga", 0.8333, 0.1667, 0.3925], ["N", 0.1667, 0.6667, 0.3783], ["N", 0.3333, 1.0, 0.3783], ["N", 0.1667, 0.1667, 0.3783], ["N", 0.3333, 0.5, 0.3783], ["N", 0.5, 0.8333, 0.3783], ["N", 0.5, 0.3333, 0.3783], ["N", 0.6667, 0.6667, 0.3783], ["N", 0.8333, 1.0, 0.3783], ["N", 0.6667, 0.1667, 0.3783], ["N", 0.8333, 0.5, 0.3783], ["N", 0.0, 0.8333, 0.3783], ["N", 1.0, 0.3333, 0.3783], ["H", 0.3333, 1.0, 0.3556], ["H", 0.1667, 0.1667, 0.3556], ["H", 0.3333, 0.5, 0.3556], ["H", 0.5, 0.8333, 0.3556], ["H", 0.6667, 0.6667, 0.3556], ["H", 0.6667, 0.1667, 0.3556], ["H", 0.8333, 0.5, 0.3556], ["H", 0.0, 0.8333, 0.3556], ["H", 1.0, 0.3333, 0.3556], ["Ga", 0.9972, 0.498, 0.9996], ["Ga", 0.1699, 0.8343, 0.9972], ["Ga", 0.9959, 0.999, 0.0033], ["Ga", 0.1674, 0.3347, 0.0013], ["Ga", 0.3392, 0.6729, 0.001], ["Ga", 0.3281, 0.1654, 0.9952], ["Ga", 0.5039, 0.5013, 0.9991], ["Ga", 0.6678, 0.8359, 0.999], ["Ga", 0.4978, 0.9994, 0.0019], ["Ga", 0.6674, 0.336, 0.0002], ["Ga", 0.8329, 0.6632, 0.9999], ["Ga", 0.8313, 0.1684, 0.0014], ["N", 0.1664, 0.666, 0.0129], ["N", 0.3308, 0.0024, 0.0132], ["N", 0.1682, 0.1685, 0.0142], ["N", 0.3349, 0.5019, 0.0138], ["N", 0.5029, 0.8364, 0.0155], ["N", 0.4967, 0.3298, 0.0129], ["N", 0.6691, 0.6688, 0.0142], ["N", 0.8299, 0.0021, 0.0157], ["N", 0.6654, 0.169, 0.0147], ["N", 0.8335, 0.4992, 0.0148], ["N", 0.0015, 0.8313, 0.013], ["N", 0.0005, 0.3338, 0.0141], ["Ga", 0.1665, 0.6669, 0.057], ["Ga", 0.3323, 0.0009, 0.0568], ["Ga", 0.1684, 0.1674, 0.0576], ["Ga", 0.3341, 0.5005, 0.0575], ["Ga", 0.5011, 0.8339, 0.0582], ["Ga", 0.4987, 0.332, 0.0567], ["Ga", 0.667, 0.6672, 0.0573], ["Ga", 0.8319, 0.9999, 0.0583], ["Ga", 0.6664, 0.1672, 0.0579], ["Ga", 0.8332, 0.4998, 0.0579], ["Ga", 0.0005, 0.8321, 0.0572], ["Ga", 0.0001, 0.3335, 0.0578], ["N", 0.0, 0.5, 0.0719], ["N", 0.1667, 0.8333, 0.0719], ["N", 0.0, 0.0, 0.0719], ["N", 0.1667, 0.3333, 0.0719], ["N", 0.3333, 0.6667, 0.0719], ["N", 0.3333, 0.1667, 0.0719], ["N", 0.5, 0.5, 0.0719], ["N", 0.6667, 0.8333, 0.0719], ["N", 0.5, 0.0, 0.0719], ["N", 0.6667, 0.3333, 0.0719], ["N", 0.8333, 0.6667, 0.0719], ["N", 0.8333, 0.1667, 0.0719], ["Ga", 0.0, 0.5, 0.1154], ["Ga", 0.1667, 0.8333, 0.1154], ["Ga", 0.0, 0.0, 0.1154], ["Ga", 0.1667, 0.3333, 0.1154], ["Ga", 0.3333, 0.6667, 0.1154], ["Ga", 0.3333, 0.1667, 0.1154], ["Ga", 0.5, 0.5, 0.1154], ["Ga", 0.6667, 0.8333, 0.1154], ["Ga", 0.5, 0.0, 0.1154], ["Ga", 0.6667, 0.3333, 0.1154], ["Ga", 0.8333, 0.6667, 0.1154], ["Ga", 0.8333, 0.1667, 0.1154], ["N", 0.1667, 0.6667, 0.1296], ["N", 0.3333, 1.0, 0.1296], ["N", 0.1667, 0.1667, 0.1296], ["N", 0.3333, 0.5, 0.1296], ["N", 0.5, 0.8333, 0.1296], ["N", 0.5, 0.3333, 0.1296], ["N", 0.6667, 0.6667, 0.1296], ["N", 0.8333, 1.0, 0.1296], ["N", 0.6667, 0.1667, 0.1296], ["N", 0.8333, 0.5, 0.1296], ["N", 0.0, 0.8333, 0.1296], ["N", 1.0, 0.3333, 0.1296], ["Ga", 0.1667, 0.6667, 0.1731], ["Ga", 0.3333, 1.0, 0.1731], ["Ga", 0.1667, 0.1667, 0.1731], ["Ga", 0.3333, 0.5, 0.1731], ["Ga", 0.5, 0.8333, 0.1731], ["Ga", 0.5, 0.3333, 0.1731], ["Ga", 0.6667, 0.6667, 0.1731], ["Ga", 0.8333, 1.0, 0.1731], ["Ga", 0.6667, 0.1667, 0.1731], ["Ga", 0.8333, 0.5, 0.1731], ["Ga", 0.0, 0.8333, 0.1731], ["Ga", 1.0, 0.3333, 0.1731], ["N", 0.0, 0.5, 0.1873], ["N", 0.1667, 0.8333, 0.1873], ["N", 0.0, 0.0, 0.1873], ["N", 0.1667, 0.3333, 0.1873], ["N", 0.3333, 0.6667, 0.1873], ["N", 0.3333, 0.1667, 0.1873], ["N", 0.5, 0.5, 0.1873], ["N", 0.6667, 0.8333, 0.1873], ["N", 0.5, 0.0, 0.1873], ["N", 0.6667, 0.3333, 0.1873], ["N", 0.8333, 0.6667, 0.1873], ["N", 0.8333, 0.1667, 0.1873], ["Ga", 0.0, 0.5, 0.2308], ["Ga", 0.1667, 0.8333, 0.2308], ["Ga", 0.0, 0.0, 0.2308], ["Ga", 0.1667, 0.3333, 0.2308], ["Ga", 0.3333, 0.6667, 0.2308], ["Ga", 0.3333, 0.1667, 0.2308], ["Ga", 0.5, 0.5, 0.2308], ["Ga", 0.6667, 0.8333, 0.2308], ["Ga", 0.5, 0.0, 0.2308], ["Ga", 0.6667, 0.3333, 0.2308], ["Ga", 0.8333, 0.6667, 0.2308], ["Ga", 0.8333, 0.1667, 0.2308], ["N", 0.1667, 0.6667, 0.245], ["N", 0.3333, 1.0, 0.245], ["N", 0.1667, 0.1667, 0.245], ["N", 0.3333, 0.5, 0.245], ["N", 0.5, 0.8333, 0.245], ["N", 0.5, 0.3333, 0.245], ["N", 0.6667, 0.6667, 0.245], ["N", 0.8333, 1.0, 0.245], ["N", 0.6667, 0.1667, 0.245], ["N", 0.8333, 0.5, 0.245], ["N", 0.0, 0.8333, 0.245], ["N", 1.0, 0.3333, 0.245], ["H", 0.3333, 1.0, 0.2676], ["H", 0.1667, 0.1667, 0.2676], ["H", 0.3333, 0.5, 0.2676], ["H", 0.5, 0.8333, 0.2676], ["H", 0.6667, 0.6667, 0.2676], ["H", 0.6667, 0.1667, 0.2676], ["H", 0.8333, 0.5, 0.2676], ["H", 0.0, 0.8333, 0.2676], ["H", 1.0, 0.3333, 0.2676], ["O", 0.8581, 0.82, 0.9118], ["Hf", 0.6942, 0.6897, 0.9342], ["O", 0.1509, 0.9954, 0.7067], ["Al", 0.1543, 0.035, 0.86], ["Al", 0.6744, 0.1618, 0.6853], ["O", 0.5077, 0.0002, 0.9607], ["O", 0.5429, 0.0317, 0.7564], ["O", 0.6599, 0.4661, 0.6977], ["N", 0.6786, 0.8487, 0.957], ["N", 0.4355, 0.1562, 0.8014], ["Hf", 0.3528, 0.5207, 0.9359], ["Al", 0.9247, 0.4052, 0.7403], ["O", 0.526, 0.729, 0.7097], ["O", 0.3007, 0.1257, 0.6629], ["Al", 0.1443, 0.9846, 0.7459], ["Al", 0.701, 0.0626, 0.7397], ["Al", 0.9676, 0.1523, 0.8782], ["N", 0.9696, 0.4207, 0.8325], ["Al", 0.1797, 0.1609, 0.6876], ["N", 0.1894, 0.7158, 0.8487], ["O", 0.6854, 0.5321, 0.8024], ["O", 0.1829, 0.541, 0.9216], ["O", 0.2811, 0.2147, 0.8583], ["O", 0.8244, 0.1429, 0.665], ["Al", 0.0541, 0.7495, 0.8342], ["Al", 0.1253, 0.1563, 0.9438], ["Al", 0.2923, 0.3783, 0.8694], ["N", 0.133, 0.9436, 0.8238], ["O", 0.1685, 0.3363, 0.9578], ["O", 0.38, 0.7337, 0.7549], ["Al", 0.0411, 0.7118, 0.7617], ["Al", 0.6952, 0.8818, 0.7975], ["Hf", 0.1765, 0.6648, 0.6901], ["O", 0.991, 0.525, 0.6677], ["Al", 0.3217, 0.446, 0.6886], ["Al", 0.8513, 0.3615, 0.8661], ["O", 0.2003, 0.8348, 0.9567], ["Al", 0.648, 0.1556, 0.9429], ["O", 0.2523, 0.5255, 0.712], ["O", 0.1521, 0.947, 0.8947], ["O", 0.5121, 0.8564, 0.8648], ["Al", 0.3821, 0.7349, 0.7961], ["Hf", 0.4777, 0.2382, 0.8437], ["O", 0.5033, 0.9962, 0.6616], ["Al", 0.3409, 0.8482, 0.8671], ["O", 0.845, 0.4802, 0.761], ["O", 0.6621, 0.0021, 0.703], ["Al", 0.5071, 0.3115, 0.7113], ["N", 0.8462, 0.6816, 0.6671], ["O", 0.3702, 0.389, 0.9063], ["O", 0.2191, 0.5782, 0.7937], ["N", 0.3504, 0.8376, 0.9109], ["O", 0.0579, 0.3675, 0.7535], ["O", 0.5236, 0.3353, 0.7501], ["O", 0.6717, 0.328, 0.9581], ["Al", 0.2836, 0.9684, 0.8007], ["O", 0.011, 0.6647, 0.9172], ["Hf", 0.866, 0.2038, 0.8172], ["N", 0.5334, 0.7097, 0.7974], ["Al", 0.3456, 0.002, 0.6819], ["Al", 0.3748, 0.8915, 0.7453], ["O", 0.7917, 0.2435, 0.7237], ["Al", 0.8341, 0.826, 0.8513], ["N", 0.9774, 0.0188, 0.8562], ["Al", 0.1839, 0.7024, 0.9293], ["O", 0.8147, 0.1721, 0.9592], ["O", 0.0136, 0.1415, 0.7152], ["N", 0.8159, 0.1735, 0.8652], ["Al", 0.6948, 0.5368, 0.8647], ["O", 0.9714, 0.4759, 0.9588], ["Al", 0.8587, 0.5154, 0.9347], ["N", 0.1981, 0.1515, 0.7627], ["O", 0.4251, 0.425, 0.7884], ["N", 0.9793, 0.1441, 0.9188], ["O", 0.3765, 0.6947, 0.9603], ["O", 0.9713, 0.8301, 0.753], ["O", 0.4033, 0.9009, 0.8044], ["O", 0.7216, 0.3215, 0.6621], ["Al", 0.5517, 0.7364, 0.7494], ["O", 0.5041, 0.1562, 0.7003], ["O", 0.8688, 0.3885, 0.9069], ["Hf", 0.5064, 0.3378, 0.9298], ["Al", 0.8116, 0.4997, 0.676], ["Al", 0.3765, 0.2532, 0.7753], ["Al", 0.602, 0.5028, 0.7677], ["Al", 0.4761, 0.5414, 0.8192], ["N", 0.3427, 0.5466, 0.8486], ["N", 0.424, 0.0456, 0.8612], ["O", 0.3459, 0.698, 0.6635], ["N", 0.1635, 0.8328, 0.6677], ["O", 0.4818, 0.5278, 0.6663], ["N", 0.3014, 0.1616, 0.9512], ["Al", 0.2009, 0.5503, 0.7503], ["Al", 0.5145, 0.8455, 0.6832], ["O", 0.343, 0.31, 0.7056], ["N", 0.6986, 0.3702, 0.8522], ["N", 0.9751, 0.1407, 0.7928], ["N", 0.659, 0.6472, 0.7417], ["O", 0.8449, 0.8647, 0.7044], ["Hf", 0.6083, 0.0623, 0.8786], ["Al", 0.8156, 0.8263, 0.7436], ["O", 0.6599, 0.7033, 0.8624], ["O", 0.8133, 0.627, 0.9589], ["O", 0.9823, 0.024, 0.9639], ["O", 0.6732, 0.0173, 0.8132], ["Al", 0.8698, 0.0354, 0.6888], ["Al", 0.9818, 0.7819, 0.8963], ["Al", 0.0063, 0.0126, 0.8122], ["O", 0.5097, 0.4464, 0.8504], ["O", 0.6531, 0.8265, 0.6625], ["Al", 0.5083, 0.8491, 0.9372], ["O", 0.6837, 0.5098, 0.908], ["N", 0.5078, 0.5002, 0.9573], ["O", 0.9959, 0.6632, 0.7997], ["Al", 0.0638, 0.2034, 0.7553], ["O", 0.7358, 0.2495, 0.7943], ["O", 0.1143, 0.3307, 0.881], ["Al", 0.4967, 0.692, 0.8704], ["Al", 0.1654, 0.5495, 0.8335], ["Hf", 0.6596, 0.6622, 0.6924], ["O", 0.8306, 0.859, 0.8125], ["Hf", 0.821, 0.4642, 0.805], ["Al", 0.8286, 0.0198, 0.942], ["Hf", 0.3261, 0.0038, 0.9232], ["O", 0.1888, 0.3148, 0.665], ["O", 0.005, 0.0146, 0.6637], ["O", 0.5071, 0.6857, 0.9115], ["N", 0.0792, 0.6085, 0.7327], ["Al", 0.5626, 0.0808, 0.7952], ["Hf", 0.0132, 0.3496, 0.926], ["N", 0.8981, 0.7012, 0.8597], ["N", 0.224, 0.8883, 0.7626], ["Al", 0.0086, 0.8597, 0.681], ["N", 0.7225, 0.9186, 0.7568], ["O", 0.3582, 0.8662, 0.7065], ["O", 0.6625, 0.0116, 0.9185], ["N", 0.5296, 0.169, 0.9141]]}, "definitions": "The barrier for holes is the channel's valence edge less the insulator's, and that for electrons is the insulator's conduction edge less the channel's. By our own rule, the glass's valence edge passes over one filled level for every 20 anions, which in oxides usually puts it 0.2 to 0.7 eV under the highest, and with nitrogen can put it further. Its conduction edge passes over up to as many empty levels that are spread over fewer than ten atoms.", "run_times": ["r²SCAN and HSE06 on the channel's crystal (4 atoms): 11 s on 16 vCPUs (Intel Xeon).", "melt, quench and vibrations of the glass with PET-MAD, 6 runs (122 atoms): 2,250 to 2,827 s each on 4 vCPUs (AMD EPYC).", "r²SCAN relaxation of the glass in the DFT code, 6 runs (122 atoms): 107 to 563 s each on 16 vCPUs (AMD EPYC, Intel Xeon).", "levels of the glass in the DFT code, once with HSE06 and twice with dielectric-dependent PBE0, 6 runs (122 atoms): 237 to 898 s each on 16 vCPUs (AMD EPYC, Intel Xeon).", "melt and quench of the insulator on the channel with PET-MAD, 10 runs (305 atoms): 1,563 to 2,465 s each on 16 vCPUs (AMD EPYC).", "r²SCAN relaxation of the stack in the DFT code, 10 runs (395 atoms): 376 to 1,058 s each on 16 vCPUs (AMD EPYC, Intel Xeon)."]}